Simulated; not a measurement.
{"formula": "Sr4Nb2O9", "space_group": "P6_3/m", "property": "point defect", "of": {"defect": "Li on Sr's site", "site": ["Sr", "4f", "1/3", "2/3", 0.1389]}, "method": {"name": "HSE06 supercell at one k-point, with the atoms held where r²SCAN left them after a search in PBEsol, and corrected for its size", "program": "VASP 6.6.1, with our DFT code for the band gap and the permittivities, and pydefect 0.10.1 for the correction", "known_error": "Only two deep acceptors' levels were checked, which were 0.06 and 0.13 eV deeper than measured."}, "notes": ["Charges from +1 to −1 were calculated, in a supercell of 90 atoms whose images lie 10.2 Å apart. There, at one mean-value k-point, away from Γ, VASP relaxed ten defect structures with PBEsol, and then, with r²SCAN, the best at each charge that the defect held. A relaxation stops, often at its first step in the second functional, once it is predicted to gain under 4 meV more in the first or 8 meV in the second, and that gain is counted. One that runs out of steps may have up to 50 meV left. The size correction (after Kumagai and Oba) uses a static permittivity of 16.5 to 19.6 by axis. Of three sites it is on the one that is lowest at a charge of −1, by 0.37 and 0.61 eV in PBEsol. Its other charges were started only there, and on another site its levels may differ. Of the five sites that Sr has, only three were calculated.", "In such a compound of Nb, HSE06's gap may be too wide as well as too narrow, and the levels' depths err with it.", "The remaining notes are on the crystal's structure and ground state.", "In a wide-gap oxide of Ti, V, Nb, Ta, Mo or W, the gap in r²SCAN is typically 0 to 15% below the measured edge of absorption, by our tests."], "caution": "Some of these results are doubtful; see the notes after them.", "structure": {"cell": {"a": 5.883, "c": 15.692}, "sites": [["Sr", "2a", 0, 0, 0.25], ["Sr", "2b", 0, 0, 0], ["Sr", "4f", "1/3", "2/3", 0.1389], ["Nb", "4f", "1/3", "2/3", 0.6542], ["O", "6h", 0.448, 0.0374, 0.25], ["O", "12i", 0.0826, 0.3501, 0.6032]], "relaxed_in": "r²SCAN", "starting_structure": "a calculated one from the Materials Project"}, "values": {"host_band_gap_eV": 5.42, "stable_charges": [1, -1], "transition_levels": [{"charges": "+1/-1", "above_valence_band_eV": 1.27, "below_conduction_band_eV": 4.15}]}, "ground_state": {"method": "r²SCAN", "program": "our DFT code", "energy_above_hull_meV_per_atom": 0, "magnetic_order": "none"}, "notes_on_the_results": {"notes": ["VASP then ran HSE06 on three of the defect's structures and on the perfect cell, with the atoms held. Those are the states that were stable in r²SCAN or might become so, and the hybrid hasn't tested any other charge. The valence-band top is the perfect cell's highest level, moved by r²SCAN's step from its k-point to the true top, and the gap of 5.4 eV is HSE06's by our DFT code.", "As the Fermi level rises through the gap, the defect's charge goes from +1 to −1. (+1/−1) lies 1.27 eV above the valence-band top and 4.15 eV below the conduction-band bottom. It takes more than one electron at once (negative U), and there the charge 0 lies 0.27 eV higher.", "Counting from the valence-band top, the study from r²SCAN's energies, in the same gap, has (+1/−1) at 1.17 eV.", "At a charge of −1, it has 5 O at 2.10 to 2.52 Å, where Sr had 6 O at 2.46 to 2.60 Å. At a charge of +1, it has 5 O at 2.11 to 2.60 Å, where Sr had 6 O at 2.46 to 2.60 Å, and lies 0.6 Å off the site, and one O atom has moved 1.3 Å towards the defect's site.", "At a charge of +1, HSE06 leaves a force of 1.0 eV/Å, net of any in the perfect cell, on an atom, so that state might gain up to some tenths of an eV by relaxing.", "Places off the site weren't searched at a charge of −1, and so small an ion may lie lower at one. This Li has no valence electron left to give once the defect's charge is −1, so at +1 the further holes are on the host's atoms, some of which may have formed a new bond. Only the nearest neighbours are listed, so longer bonds may be left out.", "The remaining notes are on the crystal's structure and ground state.", "The crystal's relaxation began in space group P-1 with 30 atoms in the primitive cell, and ended within 0.03 Å of the higher symmetry of space group P6_3/m."]}, "run_times": {"this_property": ["Our DFT code, r²SCAN single point, 2 runs (30 atoms): 16 s (24 k-points) and 48 s (112 k-points) on 16 vCPUs (Intel Xeon).", "Our DFT code, HSE06 single point with band energies (30 atoms, 16 k-points, bands at 1 k-point): 4.0 min on 16 vCPUs (Intel Xeon).", "Our DFT code, r²SCAN single point with band energies (30 atoms, 50 k-points, bands at 4 k-points): 13 s on 16 vCPUs (Intel Xeon).", "Our DFT code, r²SCAN DFPT Γ-point phonons, permittivity and Born charges with their ground state (30 atoms, 24 k-points, 32-point k-mesh for the field's response in a reduced basis): 37 min on 16 vCPUs (Intel Xeon).", "pydefect, finite-size charge corrections, 11 runs: 2 to 3 s each on 4 vCPUs (AMD EPYC), summing to 27 s.", "Its runs, timed or not, include those on the perfect crystal, and the semilocal search for the defect's structures."]}}